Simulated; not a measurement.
{"material": "amorphous Nb₂O₅", "defect": "Co in place of Nb", "method": "These results are calculated by density functional theory, in the hybrid HSE06 unless a key names another functional. The film is modelled by 6 periodic cells, with no surface, which were chosen from 8 for a low energy and a wide gap. First the learned potential PET-MAD-S 1.6 quenched them from the melt at about 60 K/ps, with springs to keep hot anions from pairing. r²SCAN then aged each by keeping whichever of over 100 local disturbances lowered it, and r²SCAN+rVV10 relaxed it to zero stress. Plain r²SCAN then relaxed its atoms once more. Each site is a random Nb atom of a cell. The film only relaxes about the defect, and isn't melted or annealed with it, so an impurity that was there during growth may be bonded otherwise. Our plane-wave PAW DFT code relaxed each charge at fixed volume and spin, first in r²SCAN (500 eV) from distorted starts and from the neighbouring charges' structures, and then in HSE06 (450 eV) from the best of those, at Γ. Spin–orbit coupling and zero-point motion are left out. Charged cells have Kumagai and Oba's correction, and vertical levels that of Gake et al., both in our own code, with the film's dielectric constants from perturbation theory in r²SCAN, at Γ in one to three of its cells.", "known_error": "In our tests, mostly on vacancies, H and main-group guests in oxides and nitrides, a site's thermodynamic level in HSE06 moved by 0.05 eV in VASP at the same structures (root mean square), by 0.2 in a cell four times as large, and by 0.2 with 60% more starts, which moved a mean of six sites by 0.1. Most hardly moved, and a few by 1 eV or more. Those starts moved HSE06's vertical levels by 0.4 eV, and formation energies in both HSE06 and r²SCAN by 0.2, apart from two sites in Si₃N₄. Where we compared them, HSE06's gaps of such cells lay from about 1.5 eV under measured ones (SiO₂ and AlN) to about 1 over (Nb₂O₅), so whether a level near an edge is in a real film's gap isn't settled.", "check_against_measurements": "In HSE06, eleven vertical levels in amorphous oxides were 0.9 eV from measured absorption, photoemission and detrapping energies (root mean square), which misses our bar of 0.6, though an absorption also has the attraction that these leave out. The error in a change was 1.2 eV, against 2.1 for predicting none. HSE06's thermodynamic levels in two silicate glasses failed against redox potentials in melts: under 80% of pairs were in order, and changes were worse than predicting none. A melt compensates each charge and these cells don't, and the errors follow the defect's charge, by about 1 eV for each unit.", "warnings": ["Some of these results are doubtful; see the notes after them."], "definitions": "A level is the Fermi level at which two relaxed charges are equal in energy, whatever barrier lies between them. A vertical level keeps the atoms of its first charge, and has no attraction between electron and hole. Each method's edges are its own highest filled and lowest empty levels of the same cell with nothing added. They can be tail states, and they and the film's own traps can lie on the miscoordinated atoms that a fast quench leaves. U is the level at which a charge gains an electron less that at which it loses one. It is given only at sites where every carrier is on or beside the defect, and the spin on the Co changes in both steps with no bond between anions made or broken, so its mean needn't be the difference of the mean levels. A carrier counts as spread if under about half of it lies in a sphere of 15 atoms' volume. So small a cell can't hold a shallow, hydrogen-like state. A state with no unpaired electron is spin-restricted. Each method has its own state of each charge, which is the lowest that it found, except that one with a spread carrier has to be 0.7 eV lower to count, and one with a carrier trapped elsewhere 0.5 eV. Charges that weren't tried can be lower, as the film itself can trap further carriers. A bond is any contact within 0.45 Å of the covalent radii's sum that no third atom bridges at over 80°. Formation energies have the Fermi level at the method's own valence edge, and exchange atoms with fcc Co and bcc Nb. They leave out what the glass itself gained, where undoing the defect shows a gain. If the Co held all the change, its formal valence would be the charge plus 5. An atom's spin or share is that in its Voronoi cell.", "charges_tried": ["0", "−1", "−2", "−3", "−4"], "site": "3 of 6", "place_angstrom": [0.96, 0.78, 9.57], "bonds_of_the_Nb_that_was_there_in_r2scan": "O at 1.70, O at 1.91, O at 1.98, O at 2.06, O at 2.22 Å", "the_host_cells_atoms_by_number_of_bonds_in_r2scan": {"Nb": {"5": 15, "6": 15}, "O": {"1": 1, "2": 58, "3": 16}}, "structure_before_relaxing_made_from_the_r2scan_host": {"lattice_angstrom": [[11.75, 0.633, -0.668], [0.645, 11.845, -0.125], [-0.666, -0.126, 11.288]], "positions_angstrom": {"Nb1": [1.03, 0.92, 2.02], "Nb2": [6.25, 6.37, 5.54], "Nb3": [9.47, 6.59, 7.51], "Nb4": [0.09, 5.66, 10.86], "Nb5": [8.67, 11.7, 2.58], "Nb6": [3.38, 1.25, 7.48], "Nb7": [7.67, 9.99, 5.07], "Nb8": [6.0, 10.78, 8.37], "Nb9": [1.45, 8.86, 9.73], "Nb10": [4.15, 7.57, 7.63], "Nb11": [0.58, 3.43, 3.97], "Nb12": [4.41, 10.89, 3.3], "Nb13": [10.33, 3.9, 0.17], "Nb14": [7.87, 1.0, 9.8], "Nb15": [3.02, 8.23, 1.45], "Nb16": [5.35, 5.57, 0.38], "Nb17": [8.55, 8.78, 1.17], "Nb18": [7.04, 7.08, 9.2], "Nb19": [11.42, 10.81, 0.43], "Nb20": [7.35, 1.25, 6.17], "Nb21": [3.65, 2.7, 1.83], "Nb22": [4.13, 3.24, 5.2], "Nb23": [2.99, 4.23, 8.83], "Nb24": [11.64, 7.61, 2.38], "Nb25": [9.48, 4.25, 5.51], "Nb26": [8.15, 5.89, 2.36], "Nb27": [5.71, 0.15, 0.56], "Nb28": [2.42, 10.56, 6.39], "Nb29": [11.21, 9.23, 5.81], "O30": [3.59, 1.39, 5.61], "O31": [8.13, 5.75, 6.13], "O32": [9.82, 11.8, 10.52], "O33": [11.18, 2.21, 0.68], "O34": [1.4, 8.02, 2.43], "O35": [2.39, 2.18, 9.06], "O36": [2.99, 0.69, 2.69], "O37": [10.12, 4.75, 7.2], "O38": [0.55, 10.19, 6.32], "O39": [8.37, 9.8, 3.23], "O40": [4.38, 6.92, 1.26], "O41": [5.96, 10.76, 4.26], "O42": [0.61, 1.54, 3.81], "O43": [8.98, 5.08, 0.81], "O44": [5.41, 10.92, 1.61], "O45": [3.13, 9.54, 0.25], "O46": [1.53, 0.48, 7.44], "O47": [7.92, 1.45, 7.94], "O48": [4.5, 1.59, 0.55], "O49": [10.93, 4.51, 10.37], "O50": [11.27, 4.06, 4.86], "O51": [7.1, 8.36, 5.47], "O52": [9.52, 9.92, 5.86], "O53": [7.16, 11.25, 6.5], "O54": [5.01, 0.95, 8.31], "O55": [6.58, 4.9, 1.52], "O56": [6.75, 6.25, 3.79], "O57": [10.7, 7.01, 9.0], "O58": [3.63, 3.28, 7.21], "O59": [3.09, 8.11, 9.21], "O60": [2.89, 8.8, 6.75], "O61": [5.62, 6.55, 10.44], "O62": [-0.64, 1.27, 9.3], "O63": [8.01, 10.63, 0.9], "O64": [1.81, 2.95, 2.11], "O65": [8.24, 7.96, 7.9], "O66": [11.47, 8.71, 4.04], "O67": [10.56, 7.38, 6.26], "O68": [1.22, 10.91, 1.94], "O69": [9.6, 7.29, 2.31], "O70": [5.97, 2.27, 5.8], "O71": [6.38, 1.14, 10.79], "O72": [8.73, 2.6, 5.62], "O73": [1.8, 1.0, 0.18], "O74": [5.57, 8.88, 8.31], "O75": [5.22, 10.97, 10.11], "O76": [4.25, 11.04, 7.22], "O77": [11.06, 4.28, 2.01], "O78": [1.36, 7.1, 11.11], "O79": [8.55, 2.7, 10.36], "O80": [10.53, 9.32, 1.21], "O81": [6.77, 1.03, 2.1], "O82": [4.68, 2.9, 3.36], "O83": [1.67, 10.66, 9.24], "O84": [4.66, 7.4, 5.75], "O85": [0.39, 8.4, 8.26], "O86": [2.94, 10.87, 4.67], "O87": [5.23, 4.76, 5.5], "O88": [3.89, 9.15, 2.89], "O89": [11.77, 6.78, 0.6], "O90": [7.25, 7.58, 1.66], "O91": [7.82, 8.21, 10.68], "O92": [10.33, 11.96, 1.94], "O93": [0.59, 5.56, 3.88], "O94": [3.26, 5.87, 7.88], "O95": [4.34, 4.32, 10.01], "O96": [5.9, 6.48, 7.7], "O97": [8.22, 5.74, 9.12], "O98": [8.58, 12.06, 4.48], "O99": [3.9, 4.32, 1.0], "O100": [2.45, 3.8, 4.68], "O101": [8.96, 4.92, 3.73], "O102": [1.45, 4.71, 9.76], "O103": [7.69, 11.03, 9.02], "O104": [-0.15, 9.23, 11.01], "Co105": [0.96, 0.78, 9.57]}}, "gap_in_hse06_ev": 4.45, "gap_in_r2scan_ev": 3.34, "levels": [{"charges": "0/−1", "above_valence_edge_in_hse06_ev": 1.2, "below_conduction_edge_in_hse06_ev": 3.25, "above_valence_edge_in_r2scan_ev": 0.96}, {"charges": "−1/−2", "above_valence_edge_in_hse06_ev": 1.91, "below_conduction_edge_in_hse06_ev": 2.53, "above_valence_edge_in_r2scan_ev": 1.46, "notes_on_hse06": ["Here the spin changes on the atoms beside the Co, and hardly on the Co itself."]}, {"charges": "−2/−3", "above_valence_edge_in_hse06_ev": 2.06, "below_conduction_edge_in_hse06_ev": 2.38, "above_valence_edge_in_r2scan_ev": 1.76}, {"charges": "−3/−4", "above_valence_edge_in_hse06_ev": 4.68, "below_conduction_edge_in_hse06_ev": -0.24, "above_valence_edge_in_r2scan_ev": 3.44, "notes_on_hse06": ["Here it lies above the conduction edge, so charge −4 is at best metastable."]}], "vertical_levels": [{"from_charge": "0", "to_charge": "−1", "above_valence_edge_in_hse06_ev": 3.8, "below_conduction_edge_in_hse06_ev": 0.65}, {"from_charge": "−1", "to_charge": "0", "above_valence_edge_in_hse06_ev": 0.04, "below_conduction_edge_in_hse06_ev": 4.41}, {"from_charge": "−1", "to_charge": "−2", "above_valence_edge_in_hse06_ev": 3.3, "below_conduction_edge_in_hse06_ev": 1.15}, {"from_charge": "−2", "to_charge": "−3", "above_valence_edge_in_hse06_ev": 4.1, "below_conduction_edge_in_hse06_ev": 0.34}, {"from_charge": "−3", "to_charge": "−2", "above_valence_edge_in_hse06_ev": 0.94, "below_conduction_edge_in_hse06_ev": 3.51}, {"from_charge": "−4", "to_charge": "−3", "above_valence_edge_in_hse06_ev": 3.8, "below_conduction_edge_in_hse06_ev": 0.65}], "u_by_charge_in_hse06_ev": {"−3": 2.62}, "states_in_hse06": [{"charge": "0", "unpaired_electrons": 4, "carriers": "on or beside the defect", "lowest_of_the_charges_tried_at_fermi_levels": "below 1.20 eV", "formation_energy_in_r2scan_ev": 8.5, "bonds_of_the_added_Co": "O at 1.59, O at 1.68, O at 1.97, O at 2.06, O at 2.13 Å", "atoms_with_most_spin": [{"atom": "Co105", "spin": 2.21}, {"atom": "O62", "spin": 0.8, "from_the_added_atom_angstrom": 1.6, "bonds": "Co at 1.59 Å"}, {"atom": "O73", "spin": 0.76, "from_the_added_atom_angstrom": 1.7, "bonds": "Co at 1.68 Å"}], "other_minima": [{"uncorrected_energy_over_this_in_hse06_ev": 0.13, "unpaired_electrons": 4}, {"uncorrected_energy_over_this_in_hse06_ev": 0.14, "unpaired_electrons": 2, "carriers": "some trapped elsewhere in the film"}, {"uncorrected_energy_over_this_in_hse06_ev": 0.21, "unpaired_electrons": 2}], "unpaired_electrons_tried_in_either_method": [0, 2, 4], "starts": {"HSE06": 6, "r²SCAN": 20}, "largest_force_ev_per_angstrom": 0.033, "relaxed_positions_of_atoms_that_moved_over_0.15_angstrom": {"Nb1": [0.96, 0.94, 2.43], "Nb9": [1.47, 8.94, 9.6], "Nb11": [0.57, 3.63, 4.04], "O42": [0.51, 1.54, 4.05], "O50": [11.27, 4.21, 4.88], "O62": [-0.57, 1.13, 9.09], "O73": [1.81, 0.82, -0.38], "O83": [1.82, 10.55, 8.87], "O104": [-0.05, 9.34, 10.96], "Co105": [0.96, 0.74, 9.24]}}, {"charge": "−1", "unpaired_electrons": 5, "carriers": "on or beside the defect", "lowest_of_the_charges_tried_at_fermi_levels": "above 1.20 eV and below 1.91 eV", "formation_energy_in_r2scan_ev": 9.45, "correction_included_in_hse06_ev": 0.12, "bonds_of_the_added_Co": "O at 1.71, O at 1.93, O at 1.95, O at 1.99, O at 2.18 Å", "atoms_with_most_spin": [{"atom": "Co105", "spin": 3.15}, {"atom": "O62", "spin": 1.34, "from_the_added_atom_angstrom": 1.7, "bonds": "Co at 1.71 Å"}, {"atom": "O73", "spin": 0.12, "from_the_added_atom_angstrom": 1.9, "bonds": "Nb at 1.82, Co at 1.93 Å"}, {"atom": "O35", "spin": 0.12, "from_the_added_atom_angstrom": 2.0, "bonds": "Co at 1.99, Nb at 2.01, Nb at 2.12 Å"}], "other_minima": [{"uncorrected_energy_over_this_in_hse06_ev": 0.15, "unpaired_electrons": 3}], "unpaired_electrons_tried_in_either_method": [1, 3, 5], "starts": {"HSE06": 4, "r²SCAN": 18}, "largest_force_ev_per_angstrom": 0.03, "relaxed_positions_of_atoms_that_moved_over_0.15_angstrom": {"Nb1": [1.11, 0.9, 1.78], "O62": [-0.51, 1.29, 9.14], "O73": [1.78, 0.88, 0.09], "O83": [1.75, 10.67, 9.1], "Co105": [1.08, 0.77, 9.45]}}, {"charge": "−2", "unpaired_electrons": 4, "carriers": "on or beside the defect", "lowest_of_the_charges_tried_at_fermi_levels": "above 1.91 eV and below 2.06 eV", "formation_energy_in_r2scan_ev": 10.91, "correction_included_in_hse06_ev": 0.31, "bonds_of_the_added_Co": "O at 1.69, O at 1.94, O at 1.94, O at 2.08 Å", "atoms_with_most_spin": [{"atom": "Co105", "spin": 3.06}, {"atom": "O62", "spin": 0.58, "from_the_added_atom_angstrom": 1.7, "bonds": "Co at 1.69, Nb at 2.27 Å"}, {"atom": "O46", "spin": 0.1, "from_the_added_atom_angstrom": 1.9, "bonds": "Co at 1.94, Nb at 2.06, Nb at 2.07 Å"}], "other_minima": [{"uncorrected_energy_over_this_in_hse06_ev": 0.31, "unpaired_electrons": 4}], "unpaired_electrons_tried_in_either_method": [0, 2, 4], "starts": {"HSE06": 2, "r²SCAN": 14}, "largest_force_ev_per_angstrom": 0.049, "relaxed_positions_of_atoms_that_moved_over_0.15_angstrom": {"Nb1": [1.13, 1.01, 2.15], "Nb5": [8.88, 11.63, 2.65], "Nb6": [3.16, 1.3, 7.56], "Nb14": [8.15, 0.96, 9.6], "Nb21": [3.49, 2.72, 1.63], "Nb27": [6.0, 0.32, 0.6], "O30": [3.42, 1.45, 5.7], "O32": [9.86, 11.72, 10.68], "O35": [2.36, 2.38, 8.92], "O36": [3.02, 0.64, 2.88], "O38": [0.48, 10.28, 6.52], "O44": [5.61, 11.11, 1.66], "O46": [1.29, 0.5, 7.25], "O47": [7.5, 1.67, 7.92], "O48": [4.87, 1.75, 0.63], "O54": [4.82, 0.89, 8.33], "O58": [3.82, 3.28, 7.23], "O60": [2.79, 8.72, 6.66], "O62": [-1.78, 0.03, 8.94], "O63": [8.17, 10.62, 0.98], "O64": [1.81, 3.15, 2.47], "O68": [1.35, 11.0, 1.8], "O70": [5.89, 2.14, 5.53], "O71": [6.71, 1.07, 10.72], "O73": [2.21, 1.56, 0.69], "O75": [5.47, 11.01, 10.22], "O76": [4.05, 11.05, 7.3], "O79": [8.78, 2.65, 10.25], "O81": [7.14, 1.08, 2.09], "O82": [4.39, 2.97, 3.31], "O83": [1.57, 10.54, 9.06], "O85": [0.39, 8.24, 8.24], "O86": [3.02, 10.71, 4.63], "O88": [3.98, 9.16, 2.72], "O92": [10.57, 11.78, 2.15], "O99": [3.76, 4.34, 0.84], "O100": [2.35, 3.86, 4.94], "O102": [1.41, 4.81, 9.6], "O103": [7.78, 11.06, 8.89], "Co105": [-0.28, -0.16, 8.18]}}, {"charge": "−3", "unpaired_electrons": 3, "carriers": "on or beside the defect", "lowest_of_the_charges_tried_at_fermi_levels": "above 2.06 eV", "formation_energy_in_r2scan_ev": 12.68, "correction_included_in_hse06_ev": 0.51, "bonds_of_the_added_Co": "O at 1.90, O at 1.94, O at 2.00, O at 2.11 Å", "atoms_with_most_spin": [{"atom": "Co105", "spin": 2.74}], "unpaired_electrons_tried_in_either_method": [1, 3], "starts": {"HSE06": 1, "r²SCAN": 19}, "largest_force_ev_per_angstrom": 0.032, "relaxed_positions_of_atoms_that_moved_over_0.15_angstrom": {"Nb1": [1.14, 1.01, 2.18], "Nb5": [8.91, 11.6, 2.69], "Nb6": [3.17, 1.31, 7.53], "Nb12": [4.62, 10.87, 3.1], "Nb14": [8.33, 0.9, 9.38], "Nb21": [3.5, 2.68, 1.59], "Nb27": [6.2, 0.44, 0.52], "Nb28": [2.53, 10.55, 6.27], "O30": [3.46, 1.47, 5.67], "O32": [9.81, 11.72, 10.77], "O35": [2.32, 2.42, 8.84], "O36": [3.03, 0.66, 2.84], "O43": [8.93, 4.94, 0.84], "O44": [5.65, 11.09, 1.64], "O46": [1.35, 0.5, 7.17], "O47": [7.39, 1.78, 7.91], "O48": [4.92, 1.77, 0.65], "O54": [4.78, 0.91, 8.4], "O58": [3.88, 3.29, 7.23], "O62": [-1.94, 0.01, 8.99], "O63": [8.2, 10.64, 1.0], "O64": [1.82, 3.15, 2.5], "O68": [1.35, 11.02, 1.8], "O70": [5.92, 2.17, 5.45], "O71": [6.72, 1.1, 10.73], "O73": [2.2, 1.59, 0.68], "O75": [5.54, 10.96, 10.24], "O79": [8.79, 2.62, 10.22], "O81": [7.19, 1.08, 2.15], "O82": [4.38, 2.98, 3.29], "O83": [1.58, 10.57, 9.11], "O86": [3.03, 10.73, 4.59], "O88": [4.0, 9.14, 2.71], "O92": [10.61, 11.75, 2.21], "O99": [3.75, 4.32, 0.81], "O100": [2.36, 3.89, 4.95], "O102": [1.44, 4.82, 9.59], "O103": [7.82, 11.15, 8.86], "Co105": [-0.25, -0.19, 8.15]}}, {"charge": "−4", "unpaired_electrons": 2, "carriers": "on or beside the defect", "formation_energy_in_r2scan_ev": 16.11, "correction_included_in_hse06_ev": 0.9, "bonds_of_the_added_Co": "O at 1.93, O at 2.07, O at 2.09, O at 2.23 Å", "atoms_with_most_spin": [{"atom": "Co105", "spin": 2.04}], "other_minima": [{"uncorrected_energy_over_this_in_hse06_ev": -0.21, "unpaired_electrons": 4, "carriers": "some trapped elsewhere in the film"}], "unpaired_electrons_tried_in_either_method": [0, 2, 4], "starts": {"HSE06": 2, "r²SCAN": 18}, "largest_force_ev_per_angstrom": 0.023, "relaxed_positions_of_atoms_that_moved_over_0.15_angstrom": {"Nb1": [1.14, 1.02, 2.18], "Nb5": [8.9, 11.58, 2.71], "Nb6": [3.21, 1.32, 7.56], "Nb8": [5.96, 10.9, 8.52], "Nb12": [4.56, 10.89, 3.17], "Nb14": [8.33, 0.88, 9.38], "Nb21": [3.5, 2.72, 1.6], "Nb27": [6.18, 0.45, 0.56], "O32": [9.79, 11.71, 10.81], "O35": [2.38, 2.42, 8.89], "O36": [2.99, 0.67, 2.9], "O43": [8.9, 4.92, 0.85], "O44": [5.62, 11.13, 1.73], "O45": [3.16, 9.49, 0.11], "O46": [1.41, 0.61, 7.14], "O47": [7.39, 1.8, 7.91], "O48": [4.9, 1.79, 0.68], "O54": [4.83, 0.94, 8.46], "O58": [3.88, 3.3, 7.23], "O62": [-1.99, -0.06, 9.02], "O63": [8.16, 10.63, 1.02], "O64": [1.81, 3.17, 2.48], "O68": [1.34, 11.03, 1.8], "O70": [5.97, 2.18, 5.43], "O71": [6.69, 1.1, 10.78], "O73": [2.2, 1.59, 0.69], "O75": [5.5, 10.95, 10.3], "O76": [4.13, 11.1, 7.37], "O79": [8.79, 2.62, 10.23], "O81": [7.19, 1.08, 2.18], "O82": [4.38, 3.0, 3.28], "O83": [1.7, 10.49, 8.86], "O85": [0.36, 8.24, 8.19], "O88": [3.9, 9.2, 2.72], "O92": [10.61, 11.71, 2.23], "O94": [3.26, 5.89, 7.72], "O98": [8.7, 12.0, 4.57], "O99": [3.73, 4.37, 0.83], "O100": [2.36, 3.85, 4.96], "O102": [1.43, 4.82, 9.6], "O103": [7.78, 11.15, 8.89], "Co105": [-0.32, -0.14, 8.04]}}], "notes_on_the_results": {"warnings": ["A later check found that this learned potential's quench tends to leave Nb₂O₅ too open. We haven't tested how that affects the defects."]}}